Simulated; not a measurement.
{"formula": "BaMoO4", "space_group": "P2_1/m", "property": "point defect", "of": {"defect": "Cl on O's site", "site": ["O", "2e", 0.8044, 0.25, 0.7893]}, "method": {"name": "r²SCAN supercell at one k-point, searched from several starting structures in PBEsol, corrected for its size, and set against HSE06's band edges", "program": "VASP 6.6.1, with our DFT code for the band edges and the permittivity, and pydefect 0.10.1 for the correction"}, "notes": ["Charges from +1 to −1 were calculated, in a supercell of 48 atoms whose images lie 9.5 Å apart. There, at one mean-value k-point, away from Γ, VASP relaxed twelve defect structures with PBEsol, and then, with r²SCAN, the best at each charge that the defect held. A relaxation stops, often at its first step in the second functional, once it is predicted to gain under 4 meV more in the first or 8 meV in the second, and that gain is counted. One that runs out of steps may have up to 50 meV left. The size correction (after Kumagai and Oba) uses a static permittivity of 7.8 to 12.2 by axis. Of three sites it is on the one that is lowest at a charge of +1, by 0.69 and 0.76 eV in PBEsol. Its other charges were started only there, and on another site its levels may differ.", "Only the nearest neighbours are listed, so longer bonds may be left out.", "The remaining notes are on the crystal's structure and ground state.", "In a wide-gap oxide of Ti, V, Nb, Ta, Mo or W, the gap in r²SCAN is typically 0 to 15% below the measured edge of absorption, by our tests."], "caution": "Some of these results are doubtful; see the notes after them.", "structure": {"cell": {"a": 4.746, "b": 5.871, "c": 7.492, "beta": 98.77}, "sites": [["Ba", "2e", 0.1579, 0.25, 0.3157], ["Mo", "2e", 0.4341, 0.25, 0.789], ["O", "2e", 0.3615, 0.25, 0.012], ["O", "2e", 0.8044, 0.25, 0.7893], ["O", "4f", 0.3055, 0.0088, 0.6559]], "relaxed_in": "r²SCAN", "starting_structure": "a calculated one from the Alexandria database"}, "values": {"stable_charges": null, "transition_levels": null, "formation_energy_with_fermi_level_at_valence_band_top_eV": null, "formation_energy_with_fermi_level_in_mid_gap_eV": null}, "ground_state": {"method": "r²SCAN", "program": "our DFT code", "energy_above_hull_meV_per_atom": 55, "magnetic_order": "none"}, "notes_on_the_results": {"notes": ["The band edges are HSE06's, by our DFT code, 5.6 eV apart. Aligned by the mean electrostatic potential, HSE06's valence-band top lies 0.72 eV below r²SCAN's, and its conduction-band bottom 0.38 eV above r²SCAN's, whose gap is 4.50 eV with the supercell's settings. Unless it is said below, a deep level stays put while those edges move, so its depth changes by that edge's shift.", "The defect's levels aren't settled, since at a charge of 0 the whole cell rearranged. Started from the same rearrangement, the perfect supercell gains nothing that matters in PBEsol, so the rearrangement is the defect's own, and reaches too far for this cell.", "The study goes on without counting those runs of the defect, so none of the numbers below is settled. As the Fermi level rises through the gap, the defect's charge goes from +1 to 0. (+1/0) lies 2.66 eV above the valence-band top and 2.94 eV below the conduction-band bottom: its electron traps itself on a single Mo (one with 1 Cl and 4 O neighbours). That comes from the closed shell's own orbital, counted from the band edge, which avoids the self-interaction that spreads such a carrier. This level moves with that edge, so HSE06's shift is no part of its depth. A missing state could only deepen the donor level.", "At a charge of +1, it has 2 Mo at 2.55 to 3.17 Å, 4 O at 2.88 to 3.00 Å and 3 Ba at 3.18 to 3.38 Å, where O had 2 Mo at 1.76 to 2.99 Å, 4 O at 2.81 to 2.90 Å and 2 Ba at 3.05 Å, and lies 0.5 Å off the site, and one Mo atom has moved 0.8 Å away from the defect's site. At a charge of 0 the defect has the trapped electron. 71% of its orbital is on one Mo, with 21% in all on two O nearby. The Mo's 4 bonds to O, of 1.73 to 1.96 Å, lengthen by between 0.01 and 0.19 Å, and its bond to Cl, of 2.55 Å, shortens by 0.10 Å. The Mo moves 0.19 Å relative to those neighbours.", "Formation energy, not settled: 0.50 eV with the Fermi level in mid-gap (−2.16 eV at the valence-band top and 0.50 eV at the conduction-band bottom), under the conditions of growth that favour the defect most, with chemical potentials, counted from the elements at 0 K, of −1.60 eV for Cl and −2.12 eV for O, in equilibrium with solid BaCl₂ from the Materials Project and solid MoO₂ from the Materials Project. Where the energy is below zero, the defect would form until it had moved the Fermi level.", "At a charge of 0 the defect can capture a hole from the valence-band top, which frees 2.66 eV. Its luminescence isn't settled, since its levels aren't, so these numbers are only for information. The atoms then move, by 7.3 amu^½ Å in mass-weighted distance, and give 0.79 eV to phonons, so the emission peaks at 1.88 eV. Of that relaxation, 0.40 eV is the correction for the cell's size, mostly for the ions' polarisation beyond it. The motion and its forces are only those within the cell. By the forces that set off that motion, the phonons' mean energy is 85 meV, and so the Huang–Rhys factor is 9.3. That makes the band 0.61 eV wide at half its height in the cold, and 0.63 eV at 300 K. The two states' parabolas cross 1.1 eV up, which is the classical barrier to capture without light. Any error in HSE06's gap passes into these energies.", "These further numbers aren't settled. A state at a charge of 0 isn't counted, since the whole cell rearranged. If it is counted, then by r²SCAN's own states, at +1, 0 and −1, without the trapped one, (+1/0) lies 2.17 eV below the conduction-band bottom, and (0/−1) lies 0.71 eV below the conduction-band bottom.", "The remaining notes are on the crystal's structure and ground state.", "The crystal lies 55 meV per atom above another structure of this formula, a measured one (COD 2300459) in space group I4_1/a."], "on_the_method": {"known_error": "Twenty donors' levels were 0.15 eV from measured ones on average, but the seven deeper than 0.1 eV were 0.4 off and the worst 1.4; formation energies were 0.5 eV off for Schottky and Frenkel pairs, nearly all in halides, and a like calculation of neutral oxygen vacancies was 0.8 eV off."}}, "run_times": {"this_property": ["Our DFT code, r²SCAN single point (12 atoms, 40 k-points): 5 s on 4 vCPUs (AMD EPYC).", "Our DFT code, HSE06 single point with band energies (12 atoms, 30 k-points, bands at 9 k-points): 47 s on 16 vCPUs (AMD EPYC).", "Our DFT code, r²SCAN single point with band energies (12 atoms, 90 k-points, bands at 4 k-points): 6 s on 4 vCPUs (AMD EPYC).", "Our DFT code, r²SCAN DFPT Γ-point phonons, permittivity and Born charges with their ground state (12 atoms, 40 k-points, further k-points of its own for the field's response): 26 s on 16 vCPUs (Intel Xeon).", "pydefect, finite-size charge corrections, 16 runs: 1 to 2 s each on 4 vCPUs (AMD EPYC), summing to 31 s.", "Its runs, timed or not, include those on the perfect crystal, and any on an element, but not those behind its hull of competing phases."]}}